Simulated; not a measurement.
{"series": "On surfaces of GaF₃, Sn(acac)₂ hands one acac to a metal atom, and leaves with one of the surface's halogen atoms", "what_changes": "the face or the site", "about": "These values are gathered from the members' own records, and the series may have further members that aren't given here. A pair of members is compared in the methods that have both. The methods disagree on it if two put it in opposite orders, each by more than any stated margin, and it's otherwise too close to tell if one is within that margin. Signs are counted likewise. A percentage is null where the mean size is within the margin. Agreement between methods doesn't show that they're right.", "quantities": [{"quantity": "the reaction energy, in eV", "methods_and_checks": ["A model of a step in thermal atomic layer etching. Materials and reagents are varied systematically, so this pair needn't be a known or workable etch. A star marks what is bound to the surface. Each gas is the one written molecule, though some would condense or form dimers, as those of Al and Ga do strongly. Plane-wave PAW DFT on slabs in the DFT code, with no zero-point terms. A learned potential proposed the structures, r²SCAN+rVV10 converged them, and any other method is a single point on those. This sort missed our check against the temperatures at which chlorosilanes begin to exchange Cl for F on fluoride powders, which tests only an order. Over 14 cases, the path's highest point over the free reagent in r²SCAN+rVV10 put 16 of 22 like pairs (73%) in the measured order, where the mark was 75% and chance gives 50%. No other reagent or sort of surface was tested. Si(CH₃)₄, which doesn't react, lay above SiCl₄ on 5 of the 5 fluorides that have both values, where the mark was 5 of 6. No single step's measured barrier was found. RPBE has no dispersion term, so can put a state that dispersion binds, as it does a large adsorbed molecule, far too high. The methods' agreement is therefore also counted without it. A search with twice the effort and another seed led DFT to a highest saddle or a product over 0.1 eV lower in 8 of 28 repeated cases (by up to 1.19 eV), and to another sort of outcome in 3. On bare oxides alone, it found a lower one in 4 of 7. "], "members": [{"member": "GaF₃(01-12) at its fivefold site", "note": "F* + Sn(acac)₂ → acac* + SnF(acac). acac is acetylacetonate. Its own record lists a doubt.", "r²SCAN+rVV10": -1.46, "HSE06-D3(BJ)": -1.39, "rev-vdW-DF2": -1.28, "RPBE": -0.74, "ωB97M-V": -1.47}, {"member": "GaF₃(01-12) with one added GaF₃ unit", "note": "F* + Sn(acac)₂ → acac* + SnF(acac). acac is acetylacetonate. The surface after is in the lowest form that was found with the ligand on that atom, and not the path's own. Its own record lists a doubt.", "r²SCAN+rVV10": -1.13, "rev-vdW-DF2": -0.95, "RPBE": -0.1, "HSE06-D3(BJ)": -0.98, "ωB97M-V": -1.13}, {"member": "amorphous GaF₃", "note": "F* + Sn(acac)₂ → acac* + SnF(acac). acac is acetylacetonate. Its own record lists a doubt.", "r²SCAN+rVV10": -1.18, "HSE06-D3(BJ)": -1.17, "rev-vdW-DF2": -1.09, "RPBE": -0.89, "ωB97M-V": -1.17}], "agreement": {"margin": 0.03, "all methods but RPBE": {"on_each_member's_sign": {"agree": 3, "disagree": 0}, "on_each_pair's_order": {"agree": 3, "disagree": 0}}, "all methods": {"on_each_member's_sign": {"agree": 3, "disagree": 0}, "on_each_pair's_order": {"agree": 2, "disagree": 1}}, "HSE06-D3(BJ) against r²SCAN+rVV10": {"on_each_member's_sign": {"agree": 3, "disagree": 0}, "on_each_pair's_order": {"agree": 3, "disagree": 0}, "mean_difference": 0.0767, "mean_absolute_difference_as_percent_of_the_mean_size": 6.1, "mean_absolute_difference_in_changes_between_members_as_percent_of_their_mean_size": 42.4}, "rev-vdW-DF2 against r²SCAN+rVV10": {"on_each_member's_sign": {"agree": 3, "disagree": 0}, "on_each_pair's_order": {"agree": 3, "disagree": 0}, "mean_difference": 0.15, "mean_absolute_difference_as_percent_of_the_mean_size": 11.9, "mean_absolute_difference_in_changes_between_members_as_percent_of_their_mean_size": 27.3}, "ωB97M-V against r²SCAN+rVV10": {"on_each_member's_sign": {"agree": 3, "disagree": 0}, "on_each_pair's_order": {"agree": 3, "disagree": 0}, "mean_difference": 0.0, "mean_absolute_difference_as_percent_of_the_mean_size": 0.5, "mean_absolute_difference_in_changes_between_members_as_percent_of_their_mean_size": 6.1}, "RPBE against r²SCAN+rVV10": {"on_each_member's_sign": {"agree": 3, "disagree": 0}, "on_each_pair's_order": {"agree": 2, "disagree": 1}, "mean_difference": 0.68, "mean_absolute_difference_as_percent_of_the_mean_size": 54.1, "mean_absolute_difference_in_changes_between_members_as_percent_of_their_mean_size": 224.2}}}]}